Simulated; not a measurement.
{"film": "amorphous In–Zn oxide (In:Zn = 1:3)", "defect": "one added O", "method": "Plane-wave PAW DFT in our DFT code, at the one k-point (¼, ¼, ¼) and at the film's own fixed lattice. r²SCAN found the structures, with the middle of a smooth cutoff at 330 eV in the searches and then at 540 eV. HSE06, DD-PBE0 and HISS are single points at those structures, at 510 eV. DD-PBE0 has 1/ε∞ = 0.252 of exact exchange, by the film's calculated ε∞, and HISS is a double range-separated hybrid. An even number of electrons was relaxed without spin, and then tested for a lower magnetic state in r²SCAN, but in the hybrids only at a peroxide's saddles with a narrow gap. \"HSE06, relaxed\" is no single point, but has each structure converged again in HSE06. At each charge DFT relaxed starting structures about the site. Where a first round of those gave a form of the wanted sort, with an even number of electrons, a learned potential proposed more. The lowest form of that sort was taken, which needn't be the lowest in the cell. Where hops were searched, it then settled, step by step, into any lower minimum that it reaches with its charge kept, either over less than 0.2 eV or, if that minimum is no hop away, by a way no higher than its lowest hop. The film wasn't annealed about it. At −2 the added O is an oxide ion like the rest, and is taken to be the one that is left over when all O are matched to the perfect film's sites by the least movement. At 0 two O are bonded, as a peroxide. The first starts lay within about 3.5 Å of the chosen O, and were followed wherever they relaxed to. The charge −1, which has one hole within 4.2 Å of the added O, was searched from their forms. A single hole counts as trapped if two atoms have at least 0.45 of its spin in r²SCAN, by Hirshfeld's moments. r²SCAN tends to spread a hole, and to distort the film too little about it. It may find none where a hybrid would, and the hybrids' single points may bind one too weakly. That, or a missed form, would make the correlation energy U too low. So a hole was also relaxed in HSE06 directly, with the metals pushed back from one O near the defect, and the spin set there. It began from r²SCAN's lowest minimum, or from the form with no hole, and r²SCAN's starts may include its result. In \"HSE06, relaxed\", levels and comparisons between sites take the lower of the two forms, unless that hole went over 4.2 Å away. Where it's over 0.1 eV the lower, those comparisons leave out the other methods' values that involve this charge, as a film's means always do. They leave out those values in every method where HSE06's hole didn't stay at the defect, and r²SCAN's lies over 0.2 eV above one that spread or went elsewhere. A formation energy has the Fermi level at the same method's conduction edge, counts O from ½O₂ at rest, and has Kumagai and Oba's correction for a charge's images. A level (q/q′) is the Fermi level at which those charges' lowest forms tie. Unless they say otherwise, levels are counted from the same method's conduction edge in the perfect cell, with its atoms at rest, so a positive one is in the band. The valence edge is that cell's highest filled level, and a level under it means that the holes would rather be in the band. Two charges' forms may lie at different places, and what is calculated from both then includes the energy of that move. A site that has no such form, as one that traps nothing, has no value. Two sites that lead to one form count once. Each quantity is over the sites that have it in all the methods shown, if there are at least four, and a method that lacks over a fifth of its sites isn't shown. Any groups are by the metals about the defect's anion, or for a level or a filling about the O that was taken out.", "film's_making": "The film is modelled by 7 cubic, periodic and stoichiometric cells of 153 atoms, with no surface and no hydrogen of their own. A learned potential cooled each from a melt, at 30 K/ps from 1,900 to 700 K, at no pressure. Most compositions were cooled more slowly, but those like this one then tend to crystallise. 3 more of this film's cells were dropped for beginning to crystallise. r²SCAN relaxed the cells to zero pressure, though a cube keeps a shear stress of about 1 GPa, and aged them: it put a vacancy (neutral, and +2) or a proton at each O, or a hydride beside each metal atom, relaxed, undid that and relaxed again, and kept any form that was over 0.04 eV lower with no O–O or metal–metal bond. A wider search can still find lower ones. A sputtered or ALD film isn't made so, and its structure may differ.", "known_errors": {"levels": "At 30 sites of ten such defects in three compositions, r²SCAN's search was repeated with up to twice the starts and other random shakes. Of their 55 forms, 51 kept their energy within 0.05 eV. The other four differed by 0.3 to 0.5 eV (20 to 35% of r²SCAN's mean gap), two each way, so a search can miss a lower form. In cells four times as large, relaxed again in r²SCAN at the lower cutoff and with no new search, 55 formation energies moved by 0.13 eV, and 39 levels by 0.12 (root mean squares; both about 9% of that gap). Those of charged added O, of two holes and of two trapped electrons moved by up to 0.5. At the same structures, 16 r²SCAN levels differed in VASP by 0.04 eV, and 47 formation energies by 0.08 (root mean squares; 3 and 6% of that gap). From each method's conduction edge, 27 two-electron levels of added O, and of N, F or Cl in an O's place, lay on average 0.60 eV higher in r²SCAN than in the RPA with G₀W₀'s edge, and 0.42 higher in HSE06 (20 and 14% of G₀W₀'s gap). DD-PBE0's and HISS's differed from the RPA's by 2 and 4% of it (root mean squares)."}, "lab_check": {"levels": "No energy or level of this defect in an amorphous film was compared with a measurement, so those and their trends with composition are unchecked. We found no sound measured energy of a peroxide of In, Ga or Zn. In crystals, the enthalpies of making Li₂O₂, SrO₂ and BaO₂ from their metals' oxides and O₂ were compared with measured ones, at 298 K and with r²SCAN's harmonic modes. HSE06's were too high by 0.29 eV for each added O (a root mean square; 49% of their size), which misses our bar of 0.2 eV, DD-PBE0's by 49%, HISS's by 41% and r²SCAN's by 27%. HSE06's changes between metals were off by 17% of the measured changes, within our bar of 50%. HSE06's gap of amorphous InGaZnO₄ is 21% under measured ones, and DD-PBE0's and HISS's are 8 to 9% over."}, "density_g/cm³": 6.03, "sites": "14 in 7 cells, each an O that was chosen at random, apart from its cell's others", "of_which_had_their_hops_searched,_and_so_could_settle_lower": 14, "mean_gap_eV": {"r²SCAN": 0.94, "HSE06": 2.06, "DD-PBE0": 2.76, "HISS": 2.94, "HSE06, relaxed": 2.1}, "sites_with_a_form_from_r²SCAN's_search,_by_charge": {"0": 14, "−1": 14, "−2": 14}, "sites_with_both_even_charges,_by_the_stablest_at_the_conduction_edge": {"r²SCAN": {"−2": 14}, "HSE06": {"−2": 14}, "DD-PBE0": {"−2": 14}, "HISS": {"−2": 14}, "HSE06, relaxed": {"−2": 14}}, "the level (0/−2) from the conduction edge, in eV": {"sites": 14, "mean": {"r²SCAN": -0.44, "HSE06": -0.57, "DD-PBE0": -0.89, "HISS": -0.98, "HSE06, relaxed": -0.59}, "standard_deviation": {"r²SCAN": 0.12, "HSE06": 0.12, "DD-PBE0": 0.12, "HISS": 0.14, "HSE06, relaxed": 0.12}, "least": {"r²SCAN": -0.63, "HSE06": -0.76, "DD-PBE0": -1.08, "HISS": -1.23, "HSE06, relaxed": -0.78}, "most": {"r²SCAN": -0.14, "HSE06": -0.32, "DD-PBE0": -0.63, "HISS": -0.79, "HSE06, relaxed": -0.34}}, "the level (0/−1) from the conduction edge, in eV": {"sites": 14, "mean": {"HSE06, relaxed": -0.16}, "standard_deviation": {"HSE06, relaxed": 0.3}, "least": {"HSE06, relaxed": -0.65}, "most": {"HSE06, relaxed": 0.39}}, "the level (−1/−2) from the conduction edge, in eV": {"sites": 13, "mean": {"HSE06, relaxed": -1.03}, "standard_deviation": {"HSE06, relaxed": 0.24}, "least": {"HSE06, relaxed": -1.59}, "most": {"HSE06, relaxed": -0.64}}, "the level (0/−2) over the valence edge, in eV": {"sites": 14, "mean": {"r²SCAN": 0.5, "HSE06": 1.49, "DD-PBE0": 1.88, "HISS": 1.97, "HSE06, relaxed": 1.51}, "standard_deviation": {"r²SCAN": 0.13, "HSE06": 0.14, "DD-PBE0": 0.14, "HISS": 0.16, "HSE06, relaxed": 0.14}, "least": {"r²SCAN": 0.31, "HSE06": 1.29, "DD-PBE0": 1.68, "HISS": 1.63, "HSE06, relaxed": 1.32}, "most": {"r²SCAN": 0.81, "HSE06": 1.75, "DD-PBE0": 2.14, "HISS": 2.25, "HSE06, relaxed": 1.78}}, "the level (0/−1) over the valence edge, in eV": {"sites": 14, "mean": {"HSE06, relaxed": 1.94}, "standard_deviation": {"HSE06, relaxed": 0.33}, "least": {"HSE06, relaxed": 1.42}, "most": {"HSE06, relaxed": 2.51}}, "the level (−1/−2) over the valence edge, in eV": {"sites": 13, "mean": {"HSE06, relaxed": 1.07}, "standard_deviation": {"HSE06, relaxed": 0.21}, "least": {"HSE06, relaxed": 0.59}, "most": {"HSE06, relaxed": 1.38}}, "the correlation energy U, which is the second electron's level less the first's, in eV": {"sites": 14, "mean": {"HSE06, relaxed": -0.86}, "standard_deviation": {"HSE06, relaxed": 0.47}, "least": {"HSE06, relaxed": -1.81}, "most": {"HSE06, relaxed": -0.2}}, "the formation energy at charge 0, in eV": {"sites": 14, "mean": {"r²SCAN": 0.65, "HSE06": 0.83, "DD-PBE0": 0.82, "HISS": 0.7, "HSE06, relaxed": 0.81}, "standard_deviation": {"r²SCAN": 0.12, "HSE06": 0.13, "DD-PBE0": 0.13, "HISS": 0.15, "HSE06, relaxed": 0.13}, "least": {"r²SCAN": 0.4, "HSE06": 0.56, "DD-PBE0": 0.55, "HISS": 0.41, "HSE06, relaxed": 0.55}, "most": {"r²SCAN": 0.85, "HSE06": 1.01, "DD-PBE0": 1.0, "HISS": 0.93, "HSE06, relaxed": 1.0}}, "the formation energy at charge −1, in eV": {"sites": 13, "mean": {"HSE06, relaxed": 0.68}, "standard_deviation": {"HSE06, relaxed": 0.24}, "least": {"HSE06, relaxed": 0.2}, "most": {"HSE06, relaxed": 0.98}}, "the formation energy at charge −2, in eV": {"sites": 13, "mean": {"r²SCAN": -0.21, "HSE06": -0.3, "DD-PBE0": -0.94, "HISS": -1.24, "HSE06, relaxed": -0.35}, "standard_deviation": {"r²SCAN": 0.21, "HSE06": 0.22, "DD-PBE0": 0.22, "HISS": 0.25, "HSE06, relaxed": 0.22}, "least": {"r²SCAN": -0.52, "HSE06": -0.6, "DD-PBE0": -1.23, "HISS": -1.71, "HSE06, relaxed": -0.65}, "most": {"r²SCAN": 0.14, "HSE06": 0.15, "DD-PBE0": -0.49, "HISS": -0.79, "HSE06, relaxed": 0.11}, "HSE06's_mean_by_the_metals": {"In2Zn2": "-0.31 at 5 sites", "Zn4": "-0.44 at 4 sites"}}}